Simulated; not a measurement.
{"formula": "Sr6Co5O15", "space_group": "C2", "property": "electric field gradients and quadrupole couplings", "method": {"name": "r²SCAN+U (U = 2.3 eV on Co)", "program": "dft", "known_error": "In our tests on 74 crystals, none a known magnet or with a U, 83 quadrupole couplings lay typically 10% from the measured ones, but small ones can be far off, and in four salts with nearly degenerate d orbitals Fe's Mössbauer splittings were mostly 1.6 to 3 times too large."}, "notes": ["The gradients are for atoms at rest. Vzz is the tensor's principal value of largest size. A coupling is the size of eQVzz/h, for the isotope's tabulated quadrupole moment Q (Stone, IAEA, INDC(NDS)-0833, 2021). A site's number counts its element's sites in the structure's order.", "The gradients are those of the magnetic state, whose order, uneven filling of the orbitals or slight distortion can give a site a gradient or an asymmetry that the structure's symmetry forbids. Where it makes a site's atoms differ, the largest is given. An NQR line leaves out the hyperfine field of that order, which would split it.", "The remaining notes are on the crystal's structure and ground state.", "In our tests on oxides, the gap in r²SCAN with a U missed measured ones by 0.5 eV on average, and was about as often too wide as too narrow.", "r²SCAN+U can choose the wrong magnetic order, or give one to a crystal that really has none.", "With a U, an order of the d orbitals can distort a crystal far more than it really does."], "caution": "The crystal's structure or ground state is in some doubt; see the notes after the results.", "structure": {"cell": {"a": 9.965, "b": 9.523, "c": 6.892, "beta": 93.07}, "sites": [["Sr", "2a", 0, 0, 0], ["Sr", "2b", 0, 0.8281, 0.5], ["Sr", "4c", 0.1531, 0.2977, 0.8125], ["Sr", "4c", 0.1815, 0.4617, 0.3575], ["Co", "2a", 0, 0.6371, 0], ["Co", "4c", 0.0984, 0.1423, 0.4008], ["Co", "4c", 0.2036, 0.6414, 0.7998], ["O", "2b", 0, 0.2971, 0.5], ["O", "4c", 0.0408, 0.5372, 0.78], ["O", "4c", 0.077, 0.064, 0.6544], ["O", "4c", 0.0819, 0.7832, 0.8515], ["O", "4c", 0.1231, 0.2301, 0.1557], ["O", "4c", 0.1891, 0.6048, 0.059], ["O", "4c", 0.193, 0.99, 0.2865], ["O", "4c", 0.2218, 0.7085, 0.5404]], "relaxed_in": "r²SCAN+U (U = 2.3 eV on Co)", "starting_structure": "a calculated one from the Materials Project"}, "values": {"sites": {"Sr1": {"Vzz_1e21_V_per_m2": 6.97, "asymmetry": 0.16, "isotope": "87Sr", "quadrupole_coupling_size_MHz": 51.4, "highest_NQR_line_MHz": 8.55}, "Sr2": {"Vzz_1e21_V_per_m2": -8.26, "asymmetry": 0.55, "isotope": "87Sr", "quadrupole_coupling_size_MHz": 60.9, "highest_NQR_line_MHz": 9.91}, "Sr3": {"Vzz_1e21_V_per_m2": -7.49, "asymmetry": 0.58, "isotope": "87Sr", "quadrupole_coupling_size_MHz": 55.2, "highest_NQR_line_MHz": 8.95}, "Sr4": {"Vzz_1e21_V_per_m2": 7.0, "asymmetry": 0.36, "isotope": "87Sr", "quadrupole_coupling_size_MHz": 51.6, "highest_NQR_line_MHz": 8.51}, "Co1": {"Vzz_1e21_V_per_m2": -8.93, "asymmetry": 0.43, "Vzz_axis": "along a", "isotope": "59Co", "quadrupole_coupling_size_MHz": 90.7, "highest_NQR_line_MHz": 19.1}, "Co2": {"Vzz_1e21_V_per_m2": 0.68, "asymmetry": 0.49, "Vzz_axis": "at 35° to its shortest bond (to O)", "isotope": "59Co", "quadrupole_coupling_size_MHz": 6.93, "highest_NQR_line_MHz": 1.45}, "Co3": {"Vzz_1e21_V_per_m2": -12.8, "asymmetry": 0.47, "Vzz_axis": "at 69° to its shortest bond (to O)", "isotope": "59Co", "quadrupole_coupling_size_MHz": 130, "highest_NQR_line_MHz": 27.1}, "O1": {"Vzz_1e21_V_per_m2": -8.13, "asymmetry": 0.06, "isotope": "17O", "quadrupole_coupling_size_MHz": 5.03, "highest_NQR_line_MHz": 1.51}, "O2": {"Vzz_1e21_V_per_m2": -9.19, "asymmetry": 0.29, "isotope": "17O", "quadrupole_coupling_size_MHz": 5.69, "highest_NQR_line_MHz": 1.68}, "O3": {"Vzz_1e21_V_per_m2": -7.96, "asymmetry": 0.05, "isotope": "17O", "quadrupole_coupling_size_MHz": 4.93, "highest_NQR_line_MHz": 1.48}, "O4": {"Vzz_1e21_V_per_m2": -10.2, "asymmetry": 0.16, "isotope": "17O", "quadrupole_coupling_size_MHz": 6.33, "highest_NQR_line_MHz": 1.89}, "O5": {"Vzz_1e21_V_per_m2": -8.72, "asymmetry": 0.58, "isotope": "17O", "quadrupole_coupling_size_MHz": 5.4, "highest_NQR_line_MHz": 1.53}, "O6": {"Vzz_1e21_V_per_m2": -9.3, "asymmetry": 0.19, "isotope": "17O", "quadrupole_coupling_size_MHz": 5.75, "highest_NQR_line_MHz": 1.71}, "O7": {"Vzz_1e21_V_per_m2": -6.8, "asymmetry": 0.79, "isotope": "17O", "quadrupole_coupling_size_MHz": 4.21, "highest_NQR_line_MHz": 1.15}, "O8": {"Vzz_1e21_V_per_m2": -7.64, "asymmetry": 0.67, "isotope": "17O", "quadrupole_coupling_size_MHz": 4.73, "highest_NQR_line_MHz": 1.32}}}, "ground_state": {"method": "r²SCAN+U", "program": "dft", "energy_above_hull_meV_per_atom": 0, "magnetic_order": "ferrimagnetic", "kind_of_order_is_decided_in_this_method": false}, "notes_on_the_results": {"notes": ["By Löwdin's projections, Co1's d orbitals hold 7.11 electrons, and dxy + dx²−y² − (dxz + dyz)/2 − dz² is −0.29, with z along the axis of Vzz; Co2's d orbitals hold 7.32 electrons, and dxy + dx²−y² − (dxz + dyz)/2 − dz² is +0.09, with z along the axis of Vzz; Co3's d orbitals hold 7.11 electrons, and dxy + dx²−y² − (dxz + dyz)/2 − dz² is −0.42, with z along the axis of Vzz. These counts move charge from anions to cations, so they compare only between sites with like neighbours, and to about 0.03 electron. A positive imbalance makes Vzz more positive, but uneven p orbitals, which aren't counted, often outweigh it.", "The remaining notes are on the crystal's structure and ground state.", "The crystal's relaxation began in space group R32 with 26 atoms in the primitive cell, and didn't keep that symmetry.", "The magnetic order is undecided, since the lowest states are too close to rank with confidence.", "The electrons with a U may settle in several states, and this is the lowest that a search found in this cell."]}, "run_times": {"this_property": ["r²SCAN+U single point with electric field gradients (26 atoms, 128 k-points, spin-polarised): 2.1 min on 16 vCPUs (AMD EPYC).", "r²SCAN+U single point (26 atoms, 128 k-points, spin-polarised): 2.9 min on 16 vCPUs (AMD EPYC).", "Together these used 79 vCPU-minutes."]}}